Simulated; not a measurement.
{"material": "amorphous Y₀.₆Al₀.₄O₁.₅ on SiGe", "family": "amorphous insulators on silicon, germanium and other cubic channels", "design": {"channel": "SiGe", "host": "Y", "guest": "Al", "share": 0.4, "nitrogen": 0}, "what": "one periodic stack of amorphous Y₀.₆Al₀.₄O₁.₅ and SiGe(001), with two interfaces", "formula": "Al20Y30Ge44O91Si44", "method": "A stack is periodic, with two abrupt interfaces on SiGe(001), and has no native oxide, interlayer, hydrogen or fixed charge. The insulator has just enough extra anions to take the electrons of the faces' cut bonds. The channel is an unstrained, ordered cell of eight atoms, and not a random alloy. The insulator was melted and quenched between the faces by the learned potential PET-MAD, with every mass set to 25 u, under restraints that keep the channel whole, its back bonds free of anions, the anions apart and the film unpolarised. Then r²SCAN relaxed it for up to about eight steps at one k-point, with the channel's inner planes held, and lined up the two sides by the potentials at their atoms. The insulator's edges are medians over 6 cells of the glass alone, which PET-MAD quenched and r²SCAN relaxed. They are from PBE0 with 1/ε∞ of exact exchange, in one snapshot of PET-MAD's zero-point and 300 K vibrations. The channel's edges are HSE06's at r²SCAN's lattice, with the valence edge raised as spin–orbit coupling raises r²SCAN's. The code is our DFT code, but for the channel's lattice and spin–orbit shift and the glass's ε∞, which are VASP's.", "check_against_measurements": {"summary": "This method failed its check, against internal photoemission from one group on 12 channels and photoemission from seven groups on silicon. Between channels, a change in the insulator's conduction edge over the channel's valence edge was 0.68 eV off (root mean square), where 0.5 was allowed and predicting no change gives 0.70. A change of insulator was 0.69 eV off for electrons, against 0.64, and 0.87 for holes, against 0.92. Without silica, both were about twice as far off as predicting no change. Against internal photoemission, the conduction edges of insulators other than silica lay 0.5 eV too low on silicon, on average, and 0.5 eV too high on germanium. Barriers for holes were 0.7 eV too high on average, and Al₂O₃'s and HfO₂'s on silicon 0.9 to 2.3 eV too high. Nine of the alloy channels weren't compared, SiGe among them. The channel's gap, which the barrier for electrons subtracts, is unchecked, as are the density, the permittivity and the bonds.", "properties": {}}, "caveats": ["The potential feels no long-range field, and it sets where the ions near the interface end up, and so the interface's dipole. Melting eight pairs again in r²SCAN moved their mean barriers by up to 0.7 eV, and the standard errors leave that out.", "A stack has a gap if r²SCAN gives it over 0.3 eV at its one k-point. The others are averaged in, and the mean is unsound if they are the majority.", "By our own rule, a cell is partly crystallised if its cations' strongest Bragg peak is over half a perfect crystal's. Glassy ones have 0.15 to 0.4 of it, and some lie between.", "The hybrid's gaps of these glasses can miss those of real films by about 2 eV either way. Silica's is 9.9 eV against a measured 8.9 (Afanas'ev and Stesmans, 2000)."], "this_stack": {"electron_barrier_ev": 2.825, "hole_barrier_ev": 2.498, "r2scan_gap_at_one_k_point_ev": 1.063}, "mean_of_all_stacks": {"electron_barrier_ev": 2.081, "hole_barrier_ev": 3.243, "percent_with_a_gap": 100.0}, "partly_crystallised": false, "strongest_bragg_peak_of_the_cations": 0.175, "mean_atom_of_the_channel_faces": {"bonds_to_insulator_anions": 2.0, "bonds_to_insulator_cations": 0.0, "bonds_along_the_face": 0.0, "share_with_under_four_bonds": 0.0}, "largest_force_left_ev_angstrom": 0.041, "quench_ps": 13.8, "structure_from_learned_potential": {"lattice_angstrom": [[11.106, 0.0, 0.0], [0.0, 11.106, 0.0], [0.0, 0.0, 31.987]], "sites_fractional": [["Si", 0.0348, 0.0279, 0.4371], ["Ge", 0.245, 0.2426, 0.4313], ["Si", 0.0293, 0.5102, 0.436], ["Ge", 0.2337, 0.735, 0.4338], ["Si", 0.5219, 0.9965, 0.4345], ["Ge", 0.7316, 0.2122, 0.4383], ["Si", 0.544, 0.5191, 0.4403], ["Ge", 0.7429, 0.7332, 0.4268], ["Si", 0.1263, 0.3778, 0.3894], ["Ge", 0.3907, 0.1212, 0.3927], ["Si", 0.1234, 0.8795, 0.3914], ["Ge", 0.3906, 0.6162, 0.3956], ["Si", 0.625, 0.3698, 0.3949], ["Ge", 0.8852, 0.1217, 0.3927], ["Si", 0.6218, 0.8709, 0.387], ["Ge", 0.8861, 0.6102, 0.3901], ["Si", 0.0023, 0.2513, 0.3478], ["Ge", 0.2521, 0.0028, 0.3484], ["Si", 0.0026, 0.7497, 0.3481], ["Ge", 0.253, 0.504, 0.3482], ["Si", 0.5049, 0.2514, 0.3485], ["Ge", 0.7513, 0.0011, 0.3475], ["Si", 0.4983, 0.7463, 0.3472], ["Ge", 0.7474, 0.4934, 0.3483], ["Si", 0.1223, 0.125, 0.3038], ["Ge", 0.3778, 0.375, 0.3038], ["Si", 0.1223, 0.625, 0.3038], ["Ge", 0.3778, 0.875, 0.3038], ["Si", 0.6223, 0.125, 0.3038], ["Ge", 0.8778, 0.375, 0.3038], ["Si", 0.6223, 0.625, 0.3038], ["Ge", 0.8778, 0.875, 0.3038], ["Si", 0.0027, 0.0, 0.2604], ["Ge", 0.2472, 0.25, 0.2604], ["Si", 0.0027, 0.5, 0.2604], ["Ge", 0.2472, 0.75, 0.2604], ["Si", 0.5027, 0.0, 0.2604], ["Ge", 0.7472, 0.25, 0.2604], ["Si", 0.5027, 0.5, 0.2604], ["Ge", 0.7472, 0.75, 0.2604], ["Si", 0.1223, 0.375, 0.217], ["Ge", 0.3778, 0.125, 0.217], ["Si", 0.1223, 0.875, 0.217], ["Ge", 0.3778, 0.625, 0.217], ["Si", 0.6223, 0.375, 0.217], ["Ge", 0.8778, 0.125, 0.217], ["Si", 0.6223, 0.875, 0.217], ["Ge", 0.8778, 0.625, 0.217], ["Si", 0.0027, 0.25, 0.1736], ["Ge", 0.2472, 0.0, 0.1736], ["Si", 0.0027, 0.75, 0.1736], ["Ge", 0.2472, 0.5, 0.1736], ["Si", 0.5027, 0.25, 0.1736], ["Ge", 0.7472, 0.0, 0.1736], ["Si", 0.5027, 0.75, 0.1736], ["Ge", 0.7472, 0.5, 0.1736], ["Si", 0.1223, 0.125, 0.1302], ["Ge", 0.3778, 0.375, 0.1302], ["Si", 0.1223, 0.625, 0.1302], ["Ge", 0.3778, 0.875, 0.1302], ["Si", 0.6223, 0.125, 0.1302], ["Ge", 0.8778, 0.375, 0.1302], ["Si", 0.6223, 0.625, 0.1302], ["Ge", 0.8778, 0.875, 0.1302], ["Si", 0.9976, 0.0051, 0.0856], ["Ge", 0.2434, 0.2527, 0.0854], ["Si", 0.9942, 0.5088, 0.0879], ["Ge", 0.2467, 0.7518, 0.0888], ["Si", 0.4958, 0.0066, 0.0873], ["Ge", 0.7528, 0.2428, 0.085], ["Si", 0.5059, 0.499, 0.0868], ["Ge", 0.745, 0.7501, 0.0844], ["Si", 0.1127, 0.3867, 0.0461], ["Ge", 0.3687, 0.1245, 0.041], ["Si", 0.1092, 0.8662, 0.0471], ["Ge", 0.3907, 0.6394, 0.0468], ["Si", 0.6182, 0.3642, 0.0441], ["Ge", 0.888, 0.1288, 0.0354], ["Si", 0.6172, 0.8856, 0.0446], ["Ge", 0.875, 0.6243, 0.0391], ["Si", 0.9904, 0.2938, 0.995], ["Ge", 0.2383, 0.9781, 0.0027], ["Si", 0.0212, 0.7309, 0.9972], ["Ge", 0.2365, 0.5322, 0.0104], ["Si", 0.5177, 0.2232, 1.0], ["Ge", 0.731, 0.0088, 0.9962], ["Si", 0.4746, 0.7934, 0.0011], ["Ge", 0.757, 0.4722, 0.0001], ["O", 0.6367, 0.6799, 0.792], ["Al", 0.0864, 0.9185, 0.7035], ["O", 0.9547, 0.1755, 0.8566], ["Y", 0.1733, 0.1749, 0.528], ["O", 0.3978, 0.7919, 0.5514], ["O", 0.4471, 0.9236, 0.469], ["Al", 0.2366, 0.9801, 0.5866], ["Y", 0.7847, 0.9842, 0.5073], ["O", 0.3935, 0.284, 0.7684], ["O", 0.3519, 0.8651, 0.9876], ["O", 0.8538, 0.6111, 0.86], ["O", 0.6838, 0.4376, 0.6483], ["O", 0.6261, 0.9693, 0.5476], ["O", 0.6369, 0.0758, 0.4531], ["O", 0.915, 0.2159, 0.7339], ["O", 0.9807, 0.7823, 0.9529], ["Al", 0.0706, 0.4706, 0.5304], ["O", 0.0212, 0.9384, 0.8757], ["Al", 0.6937, 0.9533, 0.6595], ["Y", 0.5488, 0.8446, 0.5952], ["O", 0.5303, 0.0169, 0.7514], ["Al", 0.8972, 0.1019, 0.6923], ["Y", 0.4388, 0.1843, 0.6198], ["O", 0.228, 0.4954, 0.5367], ["Y", 0.5856, 0.898, 0.9038], ["O", 0.4326, 0.5493, 0.816], ["O", 0.2343, 0.3954, 0.8604], ["O", 0.5304, 0.7544, 0.9562], ["O", 0.139, 0.2191, 0.6953], ["O", 0.0082, 0.0022, 0.6667], ["O", 0.0304, 0.3318, 0.5563], ["O", 0.1401, 0.5998, 0.7921], ["O", 0.6013, 0.0534, 0.6289], ["O", 0.1219, 0.1264, 0.7842], ["O", 0.9975, 0.4417, 0.6524], ["Al", 0.5181, 0.1771, 0.747], ["O", 0.4181, 0.1632, 0.6938], ["Al", 0.3504, 0.8843, 0.5096], ["Y", 0.2332, 0.6819, 0.5645], ["Y", 0.485, 0.5657, 0.9367], ["O", 0.961, 0.7764, 0.8018], ["Y", 0.2571, 0.7175, 0.744], ["O", 0.766, 0.8826, 0.6176], ["Al", 0.6315, 0.5045, 0.6001], ["O", 0.7592, 0.483, 0.5676], ["Y", 0.8327, 0.6804, 0.5831], ["O", 0.2603, 0.6029, 0.6259], ["O", 0.6009, 0.2968, 0.7206], ["Y", 0.6597, 0.909, 0.7917], ["Al", 0.0937, 0.4956, 0.7552], ["O", 0.6222, 0.1285, 0.9873], ["O", 0.3306, 0.2289, 0.5639], ["O", 0.2306, 0.7893, 0.488], ["O", 0.4507, 0.3919, 0.8903], ["O", 0.7207, 0.8609, 0.8618], ["Y", 0.9833, 0.0147, 0.8128], ["O", 0.6335, 0.6647, 0.6017], ["O", 0.9387, 0.5033, 0.7434], ["Al", 0.5307, 0.6714, 0.8316], ["Al", 0.362, 0.4823, 0.633], ["O", 0.6393, 0.626, 0.45], ["Al", 0.35, 0.0584, 0.8826], ["O", 0.3178, 0.473, 0.968], ["O", 0.8962, 0.2173, 0.6523], ["O", 0.2253, 0.8148, 0.8071], ["Al", 0.0691, 0.2199, 0.7444], ["O", 0.6795, 0.5124, 0.954], ["O", 0.7364, 0.4265, 0.8178], ["Y", 0.0819, 0.2644, 0.6301], ["Y", 0.734, 0.4844, 0.8855], ["O", 0.1429, 0.349, 0.7657], ["Y", 0.767, 0.219, 0.8301], ["Al", 0.3495, 0.5022, 0.8596], ["Y", 0.08, 0.6126, 0.6608], ["O", 0.4424, 0.4796, 0.6818], ["O", 0.5868, 0.6171, 0.88], ["O", 0.2726, 0.0034, 0.5322], ["Al", 0.5876, 0.4252, 0.6905], ["O", 0.5735, 0.8494, 0.6697], ["O", 0.2783, 0.291, 0.482], ["Y", 0.2968, 0.3309, 0.7088], ["O", 0.1967, 0.5374, 0.7147], ["Al", 0.3433, 0.8912, 0.8308], ["Y", 0.6085, 0.7033, 0.7177], ["Y", 0.8526, 0.3787, 0.6907], ["Y", 0.4192, 0.9585, 0.6967], ["Y", 0.0467, 0.1005, 0.9097], ["O", 0.0488, 0.7577, 0.7139], ["O", 0.7923, 0.2175, 0.4889], ["O", 0.988, 0.9799, 0.482], ["O", 0.2863, 0.3425, 0.6389], ["Y", 0.0051, 0.7767, 0.4975], ["O", 0.5986, 0.22, 0.7968], ["O", 0.1435, 0.6489, 0.9842], ["O", 0.2352, 0.1614, 0.8919], ["O", 0.1042, 0.636, 0.4475], ["O", 0.4879, 0.8268, 0.8328], ["O", 0.1466, 0.8495, 0.5849], ["Y", 0.3908, 0.3873, 0.5316], ["O", 0.024, 0.6223, 0.5426], ["O", 0.9614, 0.728, 0.6273], ["Al", 0.6768, 0.0865, 0.5818], ["O", 0.7812, 0.7782, 0.7434], ["O", 0.4625, 0.2712, 0.956], ["Y", 0.8186, 0.5966, 0.7916], ["O", 0.987, 0.9599, 0.7448], ["O", 0.626, 0.2352, 0.5742], ["O", 0.4979, 0.4583, 0.4816], ["O", 0.6603, 0.516, 0.7291], ["O", 0.7929, 0.0381, 0.8049], ["O", 0.832, 0.093, 0.566], ["O", 0.6845, 0.2833, 0.8908], ["O", 0.0793, 0.2618, 0.9562], ["O", 0.0867, 0.7063, 0.8759], ["Y", 0.5655, 0.4077, 0.7829], ["O", 0.333, 0.6215, 0.8963], ["Y", 0.9608, 0.9357, 0.603], ["Al", 0.1015, 0.7209, 0.8228], ["O", 0.0015, 0.4475, 0.4801], ["O", 0.8777, 0.3769, 0.979], ["Y", 0.2606, 0.3324, 0.9244], ["O", 0.332, 0.9012, 0.8888], ["O", 0.4968, 0.0989, 0.8971], ["O", 0.135, 0.1295, 0.4514], ["O", 0.4384, 0.7667, 0.736], ["O", 0.3425, 0.05, 0.8274], ["O", 0.7671, 0.0214, 0.6992], ["Y", 0.8957, 0.7881, 0.8874], ["Al", 0.5376, 0.2546, 0.9053], ["O", 0.3624, 0.9931, 0.6204], ["O", 0.4746, 0.4631, 0.5932], ["O", 0.1193, 0.0929, 0.5904], ["Al", 0.9321, 0.8122, 0.7476], ["O", 0.1666, 0.982, 0.954], ["O", 0.7388, 0.9445, 0.9462], ["Y", 0.2014, 0.7778, 0.9204], ["Y", 0.8111, 0.2987, 0.5515], ["Y", 0.2528, 0.2357, 0.8149], ["O", 0.8181, 0.8038, 0.4686], ["O", 0.8876, 0.8409, 0.5451], ["O", 0.2385, 0.8959, 0.7087]]}, "structure_after_r2scan": {"lattice_angstrom": [[11.106, 0.0, 0.0], [0.0, 11.106, 0.0], [0.0, 0.0, 31.987]], "sites_fractional": [["Si", 0.0331, 0.0265, 0.4352], ["Ge", 0.2431, 0.2412, 0.4304], ["Si", 0.0286, 0.5098, 0.4339], ["Ge", 0.2313, 0.7353, 0.4325], ["Si", 0.5205, 0.996, 0.4332], ["Ge", 0.7311, 0.2121, 0.4384], ["Si", 0.5404, 0.5172, 0.4384], ["Ge", 0.7399, 0.732, 0.4266], ["Si", 0.1267, 0.3761, 0.3886], ["Ge", 0.3891, 0.1219, 0.3922], ["Si", 0.1233, 0.8785, 0.3903], ["Ge", 0.3879, 0.6177, 0.3955], ["Si", 0.6243, 0.3673, 0.3946], ["Ge", 0.8829, 0.1225, 0.3923], ["Si", 0.6211, 0.869, 0.3868], ["Ge", 0.883, 0.6107, 0.3897], ["Si", 0.001, 0.2508, 0.3472], ["Ge", 0.2516, 0.0024, 0.3477], ["Si", 0.0014, 0.7487, 0.3476], ["Ge", 0.2528, 0.5036, 0.3476], ["Si", 0.504, 0.2509, 0.3479], ["Ge", 0.75, 0.9999, 0.3472], ["Si", 0.4973, 0.7458, 0.3467], ["Ge", 0.746, 0.4919, 0.3477], ["Si", 0.1223, 0.125, 0.3038], ["Ge", 0.3778, 0.375, 0.3038], ["Si", 0.1223, 0.625, 0.3038], ["Ge", 0.3778, 0.875, 0.3038], ["Si", 0.6223, 0.125, 0.3038], ["Ge", 0.8778, 0.375, 0.3038], ["Si", 0.6223, 0.625, 0.3038], ["Ge", 0.8778, 0.875, 0.3038], ["Si", 0.0027, 0.0, 0.2604], ["Ge", 0.2472, 0.25, 0.2604], ["Si", 0.0027, 0.5, 0.2604], ["Ge", 0.2472, 0.75, 0.2604], ["Si", 0.5027, 0.0, 0.2604], ["Ge", 0.7472, 0.25, 0.2604], ["Si", 0.5027, 0.5, 0.2604], ["Ge", 0.7472, 0.75, 0.2604], ["Si", 0.1223, 0.375, 0.217], ["Ge", 0.3778, 0.125, 0.217], ["Si", 0.1223, 0.875, 0.217], ["Ge", 0.3778, 0.625, 0.217], ["Si", 0.6223, 0.375, 0.217], ["Ge", 0.8778, 0.125, 0.217], ["Si", 0.6223, 0.875, 0.217], ["Ge", 0.8778, 0.625, 0.217], ["Si", 0.0027, 0.25, 0.1736], ["Ge", 0.2472, 0.0, 0.1736], ["Si", 0.0027, 0.75, 0.1736], ["Ge", 0.2472, 0.5, 0.1736], ["Si", 0.5027, 0.25, 0.1736], ["Ge", 0.7472, 0.0, 0.1736], ["Si", 0.5027, 0.75, 0.1736], ["Ge", 0.7472, 0.5, 0.1736], ["Si", 0.1223, 0.125, 0.1302], ["Ge", 0.3778, 0.375, 0.1302], ["Si", 0.1223, 0.625, 0.1302], ["Ge", 0.3778, 0.875, 0.1302], ["Si", 0.6223, 0.125, 0.1302], ["Ge", 0.8778, 0.375, 0.1302], ["Si", 0.6223, 0.625, 0.1302], ["Ge", 0.8778, 0.875, 0.1302], ["Si", 0.9984, 0.004, 0.0857], ["Ge", 0.244, 0.2521, 0.0852], ["Si", 0.9927, 0.5089, 0.0879], ["Ge", 0.247, 0.7511, 0.0885], ["Si", 0.494, 0.0081, 0.0863], ["Ge", 0.7545, 0.2425, 0.0859], ["Si", 0.504, 0.5001, 0.0876], ["Ge", 0.7437, 0.7517, 0.0848], ["Si", 0.1093, 0.3832, 0.0464], ["Ge", 0.3718, 0.1316, 0.0381], ["Si", 0.1132, 0.8687, 0.0465], ["Ge", 0.3863, 0.6333, 0.0456], ["Si", 0.6228, 0.3691, 0.047], ["Ge", 0.8847, 0.1257, 0.0354], ["Si", 0.6118, 0.8809, 0.0442], ["Ge", 0.8737, 0.628, 0.0392], ["Si", 0.9816, 0.2937, 0.9963], ["Ge", 0.2429, 0.9793, 0.0018], ["Si", 0.0224, 0.7331, 0.9982], ["Ge", 0.231, 0.525, 0.0098], ["Si", 0.5301, 0.2358, 0.0006], ["Ge", 0.7246, 0.0067, 0.9971], ["Si", 0.4702, 0.785, 0.0001], ["Ge", 0.7535, 0.4776, 0.001], ["O", 0.6346, 0.6836, 0.7935], ["Al", 0.082, 0.9225, 0.7033], ["O", 0.9487, 0.1778, 0.8581], ["Y", 0.1718, 0.1753, 0.5275], ["O", 0.3944, 0.7911, 0.5502], ["O", 0.4443, 0.9239, 0.4676], ["Al", 0.2342, 0.9798, 0.5856], ["Y", 0.7832, 0.983, 0.5069], ["O", 0.3921, 0.2829, 0.7674], ["O", 0.3519, 0.8629, 0.9859], ["O", 0.8482, 0.6157, 0.8604], ["O", 0.6829, 0.444, 0.6482], ["O", 0.6239, 0.967, 0.5466], ["O", 0.6358, 0.0751, 0.4516], ["O", 0.9144, 0.2193, 0.7308], ["O", 0.982, 0.785, 0.9537], ["Al", 0.0675, 0.4701, 0.5289], ["O", 0.0117, 0.9397, 0.8758], ["Al", 0.6912, 0.9493, 0.6586], ["Y", 0.5448, 0.8435, 0.5942], ["O", 0.5278, 0.017, 0.751], ["Al", 0.8936, 0.1074, 0.6891], ["Y", 0.438, 0.1827, 0.6188], ["O", 0.2248, 0.4959, 0.5349], ["Y", 0.5742, 0.8965, 0.9059], ["O", 0.4285, 0.5503, 0.8144], ["O", 0.2165, 0.4062, 0.8527], ["O", 0.5221, 0.7411, 0.9552], ["O", 0.1393, 0.2185, 0.694], ["O", 0.0052, 0.0054, 0.6658], ["O", 0.0287, 0.3313, 0.5548], ["O", 0.1337, 0.6046, 0.7918], ["O", 0.5966, 0.0466, 0.6277], ["O", 0.1169, 0.1314, 0.7838], ["O", 0.0006, 0.4439, 0.6517], ["Al", 0.5168, 0.1776, 0.7454], ["O", 0.4184, 0.1632, 0.6927], ["Al", 0.3482, 0.8841, 0.5085], ["Y", 0.2292, 0.6817, 0.5634], ["Y", 0.4765, 0.5445, 0.9371], ["O", 0.9566, 0.7797, 0.8018], ["Y", 0.2512, 0.7241, 0.7447], ["O", 0.7644, 0.8804, 0.6165], ["Al", 0.6296, 0.5054, 0.5993], ["O", 0.7575, 0.4805, 0.5672], ["Y", 0.8298, 0.681, 0.5818], ["O", 0.2581, 0.6019, 0.6242], ["O", 0.5983, 0.2999, 0.7197], ["Y", 0.6544, 0.9105, 0.7934], ["Al", 0.0921, 0.4993, 0.7545], ["O", 0.623, 0.1308, 0.9872], ["O", 0.3293, 0.2291, 0.5628], ["O", 0.2295, 0.788, 0.4864], ["O", 0.4241, 0.3822, 0.8879], ["O", 0.7096, 0.8609, 0.8641], ["Y", 0.9799, 0.018, 0.8131], ["O", 0.6311, 0.6651, 0.5987], ["O", 0.9369, 0.506, 0.7424], ["Al", 0.5265, 0.6697, 0.8322], ["Al", 0.3604, 0.4821, 0.6318], ["O", 0.6369, 0.6232, 0.4483], ["Al", 0.3363, 0.0633, 0.8858], ["O", 0.2998, 0.4611, 0.9656], ["O", 0.894, 0.2224, 0.649], ["O", 0.2198, 0.8196, 0.8085], ["Al", 0.0675, 0.2222, 0.7427], ["O", 0.6798, 0.5176, 0.9542], ["O", 0.7364, 0.4278, 0.8173], ["Y", 0.0831, 0.2664, 0.6289], ["Y", 0.7325, 0.4849, 0.8858], ["O", 0.1425, 0.3519, 0.763], ["Y", 0.7623, 0.2208, 0.8306], ["Al", 0.3413, 0.5022, 0.8568], ["Y", 0.0796, 0.6162, 0.6606], ["O", 0.4402, 0.4796, 0.6805], ["O", 0.5762, 0.6017, 0.8796], ["O", 0.2695, 0.0025, 0.5309], ["Al", 0.5861, 0.4296, 0.6903], ["O", 0.5713, 0.8459, 0.6694], ["O", 0.2768, 0.2893, 0.4809], ["Y", 0.2961, 0.3322, 0.7078], ["O", 0.1952, 0.5449, 0.7145], ["Al", 0.3385, 0.8942, 0.8328], ["Y", 0.6036, 0.7069, 0.7195], ["Y", 0.8536, 0.3826, 0.6892], ["Y", 0.4166, 0.9585, 0.6962], ["Y", 0.0373, 0.098, 0.9112], ["O", 0.0424, 0.7622, 0.7131], ["O", 0.7884, 0.2166, 0.4895], ["O", 0.9839, 0.9772, 0.4795], ["O", 0.2847, 0.3427, 0.6376], ["Y", 0.0018, 0.7759, 0.4965], ["O", 0.5987, 0.2195, 0.7952], ["O", 0.1403, 0.6461, 0.9844], ["O", 0.2218, 0.171, 0.8916], ["O", 0.1026, 0.636, 0.445], ["O", 0.4809, 0.8246, 0.8348], ["O", 0.1445, 0.8494, 0.584], ["Y", 0.3879, 0.3882, 0.5306], ["O", 0.0205, 0.6213, 0.5407], ["O", 0.9608, 0.7276, 0.6254], ["Al", 0.6746, 0.0825, 0.5814], ["O", 0.7761, 0.7842, 0.7438], ["O", 0.4974, 0.3095, 0.9585], ["Y", 0.8164, 0.5987, 0.7918], ["O", 0.9848, 0.9631, 0.745], ["O", 0.6247, 0.2317, 0.5753], ["O", 0.4941, 0.4564, 0.4798], ["O", 0.6553, 0.52, 0.7297], ["O", 0.7891, 0.0378, 0.8064], ["O", 0.8296, 0.0895, 0.5656], ["O", 0.6694, 0.2885, 0.888], ["O", 0.0607, 0.265, 0.9546], ["O", 0.0811, 0.7084, 0.8764], ["Y", 0.5643, 0.4069, 0.7827], ["O", 0.3234, 0.6132, 0.8966], ["Y", 0.9588, 0.9347, 0.6024], ["Al", 0.096, 0.7242, 0.8233], ["O", 0.002, 0.4465, 0.4779], ["O", 0.8704, 0.3782, 0.9808], ["Y", 0.2162, 0.353, 0.9166], ["O", 0.3257, 0.9034, 0.8902], ["O", 0.4797, 0.1059, 0.9031], ["O", 0.1328, 0.128, 0.4495], ["O", 0.4329, 0.771, 0.7368], ["O", 0.3374, 0.0531, 0.8302], ["O", 0.7648, 0.0259, 0.6961], ["Y", 0.8884, 0.7911, 0.8889], ["Al", 0.5247, 0.2608, 0.9058], ["O", 0.36, 0.9931, 0.6191], ["O", 0.4729, 0.4633, 0.592], ["O", 0.1177, 0.093, 0.5893], ["Al", 0.9277, 0.8164, 0.7478], ["O", 0.1695, 0.988, 0.9533], ["O", 0.731, 0.9425, 0.9471], ["Y", 0.1999, 0.7726, 0.9209], ["Y", 0.8105, 0.2957, 0.5533], ["Y", 0.2508, 0.2372, 0.8136], ["O", 0.8125, 0.8012, 0.4689], ["O", 0.8877, 0.8415, 0.544], ["O", 0.2343, 0.8987, 0.7079]]}, "definitions": "The barrier for holes is the channel's valence edge less the insulator's, and that for electrons is the insulator's conduction edge less the channel's. By our own rule, the glass's valence edge passes over one filled level for every 20 anions, which in oxides usually puts it 0.2 to 0.7 eV under the highest, and with nitrogen can put it further. Its conduction edge passes over up to as many empty levels that are spread over fewer than ten atoms.", "run_times": ["r²SCAN and HSE06 on the channel's crystal in our DFT code (8 atoms): 40 s on 16 vCPUs (AMD EPYC).", "melt, quench and vibrations of the glass with PET-MAD, 6 runs (105 atoms): 1,989 to 2,184 s each on 4 vCPUs (AMD EPYC).", "r²SCAN relaxation of the glass in our DFT code, 6 runs (105 atoms): 94 to 702 s each on 16 vCPUs (AMD EPYC, Intel Xeon).", "levels of the glass in our DFT code, once with HSE06 and twice with dielectric-dependent PBE0, 6 runs (105 atoms): 182 to 399 s each on 16 vCPUs (AMD EPYC, Intel Xeon).", "melt and quench of the insulator on the channel with PET-MAD, 10 runs (229 atoms): 606 to 3,458 s each on 16 vCPUs (AMD EPYC, Intel Xeon).", "r²SCAN relaxation of the stack in our DFT code, 10 runs (229 atoms): 136 to 400 s each on 16 vCPUs (AMD EPYC, Intel Xeon)."]}